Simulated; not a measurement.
{"formula": "Hf2Pt3Ag", "space_group": "P4mm", "property": "Bader charges", "method": {"name": "r²SCAN, with Bader's analysis of the density", "program": "our DFT code", "known_error": "In our tests on over 100 crystals, our DFT code's and VASP's mean charges of an element differed by 0.01 e in the median, and by about 0.3 e at most, in perchlorates, where our DFT code's match a calculation with all the electrons."}, "notes": ["Sites are numbered by element in the order of the structure's list, and are given only where an element's atoms differ by 0.05 e or more.", "A Bader charge is not an oxidation state: in a salt it's usually smaller, and in an alloy it also counts how the atoms share the space.", "Our own script averages the atoms' charges, and gives any maximum of the density on a bond between two like atoms of a non-metal or metalloid to those atoms.", "Electrons between the atoms, as in an electride, count as an atom's unless the density has a maximum there.", "The values leave out spin–orbit coupling."], "structure": {"cell": {"a": 3.475, "c": 8.661}, "sites": [["Hf", "1a", 0, 0, 0], ["Hf", "1b", 0.5, 0.5, 0.4792], ["Pt", "1a", 0, 0, 0.3251], ["Pt", "1a", 0, 0, 0.6489], ["Pt", "1b", 0.5, 0.5, 0.1387], ["Ag", "1b", 0.5, 0.5, 0.8142]], "relaxed_in": "r²SCAN", "starting_structure": "a calculated one from the Open Quantum Materials Database"}, "values": {"mean_charges_e": {"Hf": 1.9, "Pt": -1.14, "Ag": -0.37}, "charges_of_unlike_sites_e": {"Hf1": 1.86, "Hf2": 1.94, "Pt1": -1.08, "Pt2": -1.15, "Pt3": -1.2}, "mean_basin_volumes_Å3": {"Hf": 12.3, "Pt": 20.7, "Ag": 17.7}}, "ground_state": {"method": "r²SCAN", "program": "our DFT code", "energy_above_hull_meV_per_atom": 44, "magnetic_order": "none"}, "run_times": {"this_property": ["Our DFT code, r²SCAN single point with Bader charges (6 atoms, 784 k-points): 32 s on 4 vCPUs (AMD EPYC)."]}}